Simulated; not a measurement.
{"formula": "CaBi2Se4", "space_group": "R-3m", "property": "Bader charges", "method": {"name": "r²SCAN+rVV10, with Bader's analysis of the density", "program": "our DFT code", "known_error": "In our tests on over 100 crystals, our DFT code's and VASP's mean charges of an element differed by 0.01 e in the median, and by about 0.3 e at most, in perchlorates, where our DFT code's match a calculation with all the electrons."}, "notes": ["Sites are numbered by element in the order of the structure's list, and are given only where an element's atoms differ by 0.05 e or more.", "A Bader charge is not an oxidation state: in a salt it's usually smaller, and in an alloy it also counts how the atoms share the space.", "Our own script averages the atoms' charges, and gives any maximum of the density on a bond between two like atoms of a non-metal or metalloid to those atoms.", "The values leave out spin–orbit coupling.", "The remaining notes are on the crystal's structure and ground state.", "The ground state's two gaps alone don't show whether spin–orbit coupling has inverted the bands.", "Without spin–orbit coupling, the gap in r²SCAN+rVV10 of a compound of Pb, Bi or Po can be far wider than the real one, as it is in PbTe and Bi₂Te₃.", "With spin–orbit coupling a gap in r²SCAN+rVV10 is usually too narrow, unless the bands are inverted, so it needn't be nearer the real one than the gap without."], "structure": {"cell": {"a": 4.159, "c": 39.674}, "sites": [["Ca", "3a", 0, 0, 0], ["Bi", "6c", 0, 0, 0.4257], ["Se", "6c", 0, 0, 0.131], ["Se", "6c", 0, 0, 0.2906]], "relaxed_in": "r²SCAN+rVV10", "starting_structure": "a calculated one from the Alexandria database"}, "values": {"mean_charges_e": {"Ca": 1.48, "Bi": 1.14, "Se": -0.94}, "charges_of_unlike_sites_e": {"Se1": -0.67, "Se2": -1.21}, "mean_basin_volumes_Å3": {"Ca": 13.8, "Bi": 24.2, "Se": 34.0}}, "ground_state": {"method": "r²SCAN+rVV10", "program": "our DFT code", "energy_above_hull_meV_per_atom": 19, "magnetic_order": "none"}, "run_times": {"this_property": ["Our DFT code, r²SCAN+rVV10 single point with Bader charges (7 atoms, 196 k-points): 14 s on 4 vCPUs (AMD EPYC)."]}}